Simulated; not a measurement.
{"material": "amorphous Sb₃₄Se₆₆", "nominal_atomic_percent": {"Sb": 34.0, "Se": 66.0}, "how_its_cells_were_made": "A learned potential (a NEP) made 4 melts of about 100 atoms. Molecular dynamics on the forces of r²SCAN+rVV10, by our DFT code at Γ and a low cutoff, cooled them from 1200 to 300 K at 14 K/ps, under 0.3 GPa. The same functional and build, without spin, then relaxed each glass's atoms and volume at 0 K. The load was chosen to bring six trial glasses near their measured densities when a learned potential cooled them. So fast a quench leaves more disorder than a real glass has, and keeps some of its melt's bonds. The composition may really crystallise or unmix.", "cell": "Number 2 of 4. One cell's values scatter about the glass's.", "atoms_in_the_cell": {"Sb": 34, "Se": 66}, "structure": {"method": "A quench on DFT's forces, last relaxed in r²SCAN+rVV10 by our DFT code.", "cubic_cell_side_angstrom": 14.453, "positions_angstrom": {"Sb": [[13.96, 7.42, 0.3], [13.6, 11.7, 5.1], [4.49, 5.29, 7.31], [11.91, 0.42, 6.07], [6.43, 11.54, 2.69], [3.66, 11.74, 11.55], [13.52, 7.81, 4.46], [3.38, 14.0, 5.18], [0.19, 11.06, 1.02], [2.35, 7.99, 11.88], [0.95, 3.71, 7.59], [13.5, 1.59, 10.44], [8.63, 5.72, 13.78], [7.2, 9.19, 12.93], [5.59, 1.25, 13.92], [9.68, 8.51, 6.52], [8.98, 11.92, 8.34], [13.36, 8.37, 8.33], [2.79, 3.2, 0.42], [2.29, 4.11, 3.89], [5.36, 4.89, 11.98], [9.43, 12.77, 0.72], [6.13, 8.79, 8.93], [13.6, 2.07, 2.21], [0.17, 12.74, 8.52], [9.67, 1.39, 13.1], [12.49, 11.62, 11.43], [10.1, 4.16, 10.56], [13.6, 5.52, 10.88], [8.94, 5.74, 4.07], [9.74, 2.17, 3.16], [5.49, 6.55, 3.66], [3.36, 9.85, 4.55], [9.86, 8.98, 1.8]], "Se": [[4.8, 0.63, 9.78], [6.58, 4.37, 8.78], [0.07, 4.56, 2.59], [3.7, 6.2, 10.52], [11.41, 3.31, 1.6], [1.78, 13.12, 12.71], [7.35, 10.29, 7.09], [4.28, 0.27, 2.83], [5.54, 0.85, 6.08], [3.58, 9.59, 8.61], [2.34, 0.82, 1.55], [12.88, 2.71, 5.35], [7.79, 7.57, 1.0], [0.77, 6.68, 9.04], [2.53, 11.88, 0.18], [8.32, 9.89, 3.68], [1.11, 12.17, 3.55], [3.63, 2.39, 12.5], [0.66, 1.78, 5.72], [8.13, 4.03, 2.3], [8.5, 5.25, 7.8], [9.97, 9.51, 12.98], [11.58, 13.33, 3.77], [5.57, 4.39, 5.11], [10.63, 9.9, 10.73], [7.45, 6.75, 11.65], [11.03, 6.84, 2.79], [5.53, 13.66, 11.49], [5.27, 3.34, 1.16], [6.3, 14.28, 8.01], [12.01, 6.92, 6.45], [11.05, 10.48, 7.53], [0.14, 10.68, 10.12], [10.18, 3.94, 5.36], [9.19, 7.36, 8.82], [1.05, 8.78, 1.96], [13.99, 9.49, 13.21], [4.28, 8.32, 13.6], [4.72, 11.81, 5.57], [12.09, 4.53, 8.96], [14.36, 2.36, 14.14], [8.9, 13.15, 6.02], [1.25, 0.19, 9.9], [4.77, 6.04, 14.26], [4.54, 9.86, 2.21], [1.23, 6.09, 13.31], [1.61, 5.61, 5.9], [3.07, 6.33, 2.76], [0.77, 3.49, 11.03], [12.11, 13.94, 1.54], [13.11, 0.73, 12.97], [11.59, 4.3, 12.78], [0.41, 9.29, 6.38], [6.92, 11.7, 0.12], [10.94, 6.65, 13.03], [3.4, 3.05, 8.07], [3.44, 11.92, 8.93], [12.2, 9.96, 3.8], [12.14, 13.29, 9.35], [5.1, 8.15, 5.67], [6.8, 10.55, 10.67], [9.67, 13.27, 12.63], [10.16, 1.59, 10.47], [7.32, 2.16, 12.24], [8.2, 0.53, 1.28], [9.43, 0.94, 6.54]]}}, "density": {"method": "The volume that r²SCAN+rVV10 gave in our DFT code, after its own quench.", "known_error": "It wasn't checked against measurements of glasses with Sb or Te.", "g_per_cm3": 5.14}, "thermal_conductivity": {"method": "Calculated by the harmonic theory of Allen and Feldman, in r²SCAN+rVV10 without spin, by our plane-wave PAW DFT code. That relaxed the cell's atoms again at its volume, to 0.003 eV/Å, and found its force constants by perturbation theory, at 300 eV and Γ. They were interpolated to 4×4×4 wavevectors, with the long-ranged forces of the Born charges. A mode's diffusivity sums its couplings to the others by the heat flux, and we gave that sum's delta function a Gaussian's standard deviation of 0.33 meV, which is four spacings of the lower half of the modes. The modes have Bose–Einstein statistics, and the structure is frozen at every temperature. Anharmonicity, the long free paths of sound waves, any electrons' heat and a film's interfaces are left out.", "known_error": "It usually reads low, and it failed its check on changes. For about 35 chalcogenide glasses and films at room temperature, it gave a median of about 0.75 of the measured value, and 0.6 to 1.15 for eight in ten. Most bulk selenides read about 0.7, as did Ge₂Sb₂Te₅, the best-measured film, while one laboratory's films and two Te-rich glasses mostly read high. It followed the changes among bulk Ge–Ga–Se glasses, but among like tellurides it did worse than assuming none. Other temperatures are unchecked, and many such glasses soften or crystallise below 600 K. Those checks were on cells that learned potentials had cooled, and none has tested cells that DFT cooled.", "at_300_k_w_per_m_k": 0.169, "along_x_y_and_z_at_300_k_w_per_m_k": [0.175, 0.167, 0.163], "by_temperature_w_per_m_k": {"100 K": 0.152, "150 K": 0.162, "200 K": 0.166, "250 K": 0.167, "300 K": 0.169, "400 K": 0.17, "500 K": 0.17, "600 K": 0.171}}, "dielectric_response": {"method": "Perturbation theory in r²SCAN+rVV10 by our DFT code, on one shifted k-point, with the ions' part from the harmonic modes at Γ. One soft mode can dominate that part in a cell.", "known_error": "These weren't checked against measurements, and defect levels in a quenched cell's gap can inflate them. In 99 chalcogenide cells the electronic constant was a median 6% above that of a method in VASP, and the static one 9%. In this cell, the program warned that the k-points may be too few for this response.", "electronic_dielectric_constant": 10.6, "static_dielectric_constant": 24.0, "mean_born_charges_e": {"Sb": 3.08, "Se": -1.59}}, "run_times": ["r²SCAN+rVV10 relaxation, perturbation theory with a field and Allen–Feldman sums in our DFT code (100 atoms): 781 s on 16 vCPUs (Intel Xeon)."]}